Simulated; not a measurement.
{"formula": "AgInSe2", "space_group": "R-3m", "property": "relaxed structure and formation energy", "method": {"name": "r²SCAN", "program": "dft", "known_error": "On compounds other than oxides and halides in our tests, it missed measured formation enthalpies by 0.06 eV per atom and volumes by 1.6% on average. Its competing phases and elements may have used one too. Put on one zero, their energies agreed within 0.13 meV per atom in nine of ten, but about one magnetic run in fifty ended in another state."}, "notes": ["A learned potential took the relaxation's first steps, and DFT finished it. No distortion of lower symmetry was looked for, except any that an order of spins or orbitals brings, so the crystal may be unstable against one.", "The hull is built from a list of measured and predicted phases of these elements, in the same method. Most of those were relaxed by a learned potential and then loosely by DFT, which in a few left the potential's cell as it was.", "In our tests the cohesive energies of 22 transition metals missed by 0.4 eV per atom on average, and a compound carries its elements' errors in proportion.", "The formation energy is relative to fcc Ag, tetragonal In and trigonal Se.", "A real form can lie above another if it is made at high pressure or temperature. DFT can also misrank two forms, as r²SCAN puts rutile above anatase, and hcp Co above bcc.", "r²SCAN puts Cu's and Ag's filled d levels too high, so such a compound's gap is typically 0.6 to 1.1 eV too narrow, and can close."], "caution": "Some of these results are doubtful; see the notes after them.", "values": {"formation_energy_eV_per_atom": -0.47, "energy_above_hull_meV_per_atom": 66, "cohesive_energy_eV_per_atom": 3.05, "band_gap_eV": 0.0, "states_at_fermi_level_per_eV_per_atom": 0.15, "unenhanced_sommerfeld_coefficient_mJ_per_K2_per_mol_of_atoms": 0.34, "density_g_per_cm3": 7.0, "volume_Å3_per_atom": 22.56, "magnetic_order": "none", "dimensions_of_bonding": 3, "is_polar": false, "nearest_neighbours_Å": {"In–Se": 2.78, "Ag–Se": 2.87}, "neighbours": {"Ag": "6 Se at 2.87 Å [AgSe₆ octahedron]", "In": "6 Se at 2.78 Å [InSe₆ octahedron]", "Se": "3 In at 2.78 Å and 3 Ag at 2.87 Å"}, "shortest_distances_of_other_pairs_Å": {"Ag–Ag": 3.96, "In–In": 3.96}, "lowest_mixture_of_other_formulas": [{"formula": "AgIn3Se5", "space_group": "P1", "share_of_atoms": 0.75, "formation_energy_eV_per_atom": -0.626, "structure_is_by_analogy": true}, {"formula": "Ag2Se", "space_group": "P2_12_12_1", "share_of_atoms": 0.25, "formation_energy_eV_per_atom": -0.132, "structure_is_from": "the Materials Project"}], "energy_above_that_mixture_meV_per_atom": 32}, "measured": ["Measured on AgInSe2 (chalcopyrite, I-42d): band gap 1.22 eV (300 K, optical absorption).", "Measured on AgInSe2 (chalcopyrite, I-42d): band gap 1.24 eV.", "Measured on AgInSe2 (chalcopyrite, I-42d): band gap 1.24 eV (300 K).", "Measured on AgInSe2 (I-42d): cohesive energy 3.122 eV per atom (heat of atomization).", "Measured on AgInSe2 (I-42d): cohesive energy 3.122 eV per atom (mass spectrometry).", "Measured on AgInSe2 (chalcopyrite, I-42d): density 5.81 g/cm³ (X-ray).", "Measured on AgInSe2 (I-42d): formation enthalpy -241.8 kJ/mol, or -0.6265 eV/atom.", "Measured on AgInSe2 (I-42d): formation enthalpy -241.8 kJ/mol.", "Measured on InAgSe2 (I-42d): volume 27.00 Å³/atom (diffraction).", "Measured on InAgSe2 (I-42d): volume 27.27 Å³/atom (diffraction)."], "structure": {"cell": {"a": 3.964, "c": 19.891}, "sites": [["Ag", "3a", 0, 0, 0], ["In", "3b", 0, 0, 0.5], ["Se", "6c", 0, 0, 0.2464]], "relaxed_in": "r²SCAN", "before_relaxation": {"source": "a calculated one from the Materials Project", "space_group": "R-3m", "cell": {"a": 4.011, "c": 19.957}, "sites": [["Ag", "3a", 0, 0, 0], ["In", "3b", 0, 0, 0.5], ["Se", "6c", 0, 0, 0.2474]]}}, "notes_on_the_results": {"notes": ["The states at the Fermi level are averaged over about 0.1 eV. Its bands overlap so little that this average may be what gives it most of them, so they and the Sommerfeld coefficient are only rough.", "Through its 6 Se, Ag shares edges with 6 Ag and 6 In, and corners with 6 In. Through its 6 Se, In shares edges with 6 Ag and 6 In, and corners with 6 Ag.", "The crystal lies 66 meV per atom above another structure of this formula, a measured one (COD 1509409) in space group I-42d. That structure has a formation energy of −0.536 eV per atom and 28.0 Å³ per atom, and is listed with 8 atoms in its primitive cell. On its own mesh of k-points, that structure's gap is 0.4 eV in r²SCAN (a full calculation, which looks between those k-points, may find it up to 1 eV narrower, or closed).", "The relaxed crystal is itself among the listed phases, one from the Materials Project, and the Materials Project or the COD lists a sample in its space group.", "No moments survive from a start with parallel spins.", "It has no gap, as the valence and conduction bands overlap, by at least 0.16 eV."]}, "run_times": {"relaxation_and_ground_state": ["r²SCAN single point, 5 runs (4 atoms): from 2 s (196 k-points, light settings) to 7 s (500 k-points) on 4 vCPUs, summing to 23 s.", "r²SCAN relaxation (4 atoms, 242 k-points, 5 steps): 8 s on 4 vCPUs (Intel Xeon 6975P-C).", "r²SCAN relaxation (4 atoms, 2,704 k-points, 5 steps): 4 s on one H100 GPU.", "r²SCAN single point with band energies (4 atoms, 500 k-points, bands at 266 k-points): 16 s on 16 vCPUs (Intel Xeon).", "r²SCAN single point with band energies (4 atoms, 500 k-points, bands at 838 k-points): 3 s on one H100 GPU.", "r²SCAN single point with band energies (4 atoms, 500 k-points, bands at 26 k-points): 7 s on 4 vCPUs (Intel Xeon 6975P-C).", "Together these used 6.8 vCPU-minutes and 6 s of an H100."]}}